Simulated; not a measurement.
{"formula": "SiAs2", "space_group": "Pa-3", "property": "the band gap as a Kohn–Sham gap plus an explicit derivative discontinuity", "method": {"name": "the GLLB-SC potential, starting from the crystal as relaxed in r²SCAN", "program": "GPAW 26.7.0", "run_in": "GLLB-SC", "in_general": "Kuisma and colleagues' potential (2010) models exact exchange, and jumps when an electron is added. It runs self-consistently on the ground state's structure, in any antiferromagnetic order, without spin–orbit coupling. Against measured gaps (Tran and Blaha's list, 2017), at measured cells, ours err by 0.35 eV without bias for 29 common s–p semiconductors. They average 0.8 eV too high for 19 wide-gap insulators, and 0.9 too low for four copper(I) compounds. GPAW gives the levels and the discontinuity, and our own scripts find the band edges. Any check in JDFTx uses pseudopotentials from an atomic solver of our own, since it can't read GPAW's files."}, "values": {"band_gap_in_GLLB-SC_in_eV": 0, "excess_of_the_least_direct_gap_over_the_band_gap_in_GLLB-SC_in_eV": null}, "structure": {"cell": {"a": 6.055}, "sites": [["Si", "4a", 0, 0, 0], ["As", "8c", 0.3853, 0.3853, 0.3853]], "relaxed_in": "r²SCAN", "starting_structure": "a calculated one from the Materials Project"}, "notes_on_the_results": {"notes": ["Band gap in GLLB-SC, by GPAW, on the structure that r²SCAN gave: none, so it is a metal.", "With no gap between the Kohn–Sham levels, there is no derivative discontinuity to add.", "Band gap in r²SCAN itself, by our DFT code in the ground state: none, so it is a metal."]}, "run_times": {"this_calculation": ["GPAW, GLLB-SC ground state and band-edge search (12 atoms, 5×5×5 k-mesh): 66 s on 16 vCPUs (Intel Xeon)."]}}